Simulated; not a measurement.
{"formula": "CsSb(PO4)2", "space_group": "P-3", "property": "electronic permittivity and Born charges", "method": {"name": "HSE06 perturbation theory, with the ions held, on the structure from r²SCAN", "program": "dft", "known_error": "In our tests of HSE06 on 19 crystals without moments, the electronic permittivity was typically 2% from the measured one, and at worst 35% too low."}, "notes": ["The indices and the reflectance, at normal incidence, hold well below the gap and above the vibrations, and the polarisability is by Clausius and Mossotti's relation. A single permittivity is a mean over directions, and the single index and the reflectance follow from the mean electronic permittivity. The principal indices are listed lowest first, and the birefringence is their spread.", "Tensors have x along a and y in the plane of a and b, and a Born tensor is that of the atom at its site's listed position, with a row for each direction of the field. An element's sites are numbered in the structure's order.", "The structure's stability wasn't tested in HSE06.", "The values leave out spin–orbit coupling.", "The remaining notes are on the crystal's structure and ground state.", "The gap in r²SCAN is typically 20 to 30% too narrow, by our tests."], "values": {"electronic_permittivity": 2.55, "refractive_index": 1.6, "principal_refractive_indices": [1.595, 1.598, 1.598], "birefringence": 0.003, "reflectance_below_the_gap": 0.053, "electronic_polarisability_Å3_per_formula_unit": 15.4, "electronic_permittivity_tensor": [[2.55, 0, 0], [0, 2.55, 0], [0, 0, 2.54]], "born_charges_e": [{"site": "Cs", "mean": 1.35, "tensor": [[1.3, 0.01, 0], [-0.01, 1.3, 0], [0, 0, 1.46]]}, {"site": "Sb", "mean": 4.79, "tensor": [[5.25, 0.67, 0], [-0.67, 5.25, 0], [0, 0, 3.86]]}, {"site": "P", "mean": 3.66, "tensor": [[3.77, -0.71, 0], [0.71, 3.77, 0], [0, 0, 3.45]]}, {"site": "O1", "mean": -1.5, "tensor": [[-1.2, 0.07, 0], [-0.07, -1.2, 0], [0, 0, -2.1]]}, {"site": "O2", "mean": -1.75, "tensor": [[-1.19, -0.14, 0.06], [-0.34, -2.71, 0.84], [0.11, 0.73, -1.34]]}]}, "structure": {"cell": {"a": 4.851, "c": 9.269}, "sites": [["Cs", "1a", 0, 0, 0], ["Sb", "1b", 0, 0, 0.5], ["P", "2d", "1/3", "2/3", 0.3123], ["O", "2d", "1/3", "2/3", 0.1528], ["O", "6g", 0.0551, 0.3498, 0.3745]], "relaxed_in": "r²SCAN", "starting_structure": "a measured one from the Crystallography Open Database"}, "ground_state": {"method": "r²SCAN", "program": "dft", "energy_above_hull_meV_per_atom": 0, "magnetic_order": "none"}, "run_times": {"this_property": ["HSE06 single point (12 atoms, 18 k-points): 8 s on 16 vCPUs (AMD EPYC).", "HSE06 DFPT permittivity and Born charges with their ground state (12 atoms, 18 k-points, further k-points of its own for the field's response): 33 s on 16 vCPUs (AMD EPYC).", "Together these used 11 vCPU-minutes."]}}